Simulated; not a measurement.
{"formula": "Cs2Ni2PaS4", "space_group": "C2/m", "property": "relaxed structure and formation energy", "method": {"name": "r²SCAN", "program": "dft", "known_error": "On compounds of Pa to Cm in our tests, with or without rVV10, it missed over 50 measured formation enthalpies by 0.07 to 0.08 eV per atom and 147 volumes by 2.2% on average. Its competing phases and elements may have used any of our builds. Put on one zero, their energies agreed within 0.13 meV per atom in nine of ten, but about one magnetic run in fifty ended in another state."}, "notes": ["A learned potential took the relaxation's first steps, and DFT finished it. No distortion of lower symmetry was looked for, except any that an order of spins or orbitals brings, so the crystal may be unstable against one.", "The values with spin–orbit coupling rest on a further run, with no atom moved and the spins started along c. All the others leave it out. With Pa to Cm we haven't tested the coupling's effect on the formation energy against measurement, and it can differ much between functionals and between programs.", "The hull is built from a list of measured and predicted phases of these elements, in the same method. Most of those were relaxed by a learned potential and then loosely by DFT, which in a few left the potential's cell as it was.", "In our tests the cohesive energies of 22 transition metals missed by 0.4 eV per atom on average, and a compound carries its elements' errors in proportion.", "In our tests the cohesive energies of Th to Cm missed by up to 1 eV per atom.", "A label such as S1 counts that element's sites, in the structure's order.", "Our list of phases has no other structure of this formula, so none was compared.", "Few compounds of Pa have been made, so a missing competing phase is likelier than usual.", "Protactinium has no stable isotope, so this crystal is radioactive.", "Its gap is called direct or indirect in the zone of the magnetic cell, which is twice as large as the crystal's primitive cell and folds its bands.", "r²SCAN's large moments can open a gap in a chalcogenide or pnictide of Fe, Co or Ni that is really a metal, as FeSe is, though a real gap may also be over twice as wide.", "r²SCAN can choose the wrong magnetic order, or give one to a crystal that really has none."], "values": {"formation_energy_eV_per_atom": -1.303, "energy_above_hull_meV_per_atom": 22, "cohesive_energy_eV_per_atom": 4.51, "band_gap_eV": 0.2, "gap_is_direct": false, "least_direct_gap_eV": 0.38, "density_g_per_cm3": 5.73, "volume_Å3_per_atom": 23.91, "magnetic_order": "antiferromagnetic", "kind_of_order_is_decided_in_this_method": true, "net_moment_μB_per_formula_unit": 0.0, "formation_energy_with_spin_orbit_eV_per_atom": -1.307, "band_gap_with_spin_orbit_eV": 0.21, "dimensions_of_bonding": 3, "is_polar": false, "nearest_neighbours_Å": {"Ni–S": 2.3, "Pa–S": 2.65, "Cs–S": 3.38}, "neighbours": {"Cs": "7 S at 3.38 to 3.78 Å and 3 Ni (1 at 3.78 and 2 at 3.88 Å)", "Ni": "4 S at 2.30 Å, 2 Ni at 2.74 Å and 2 Pa at 3.22 Å [NiS₄ tetrahedron, angles 107 to 116°]", "Pa": "6 S (2 at 2.65 and 4 at 2.72 Å) and 4 Ni at 3.22 Å [PaS₆ octahedron]", "S1": "3 Ni at 2.30 Å, 1 Pa at 2.65 Å and 3 Cs (2 at 3.38 and 1 at 3.78 Å)", "S2": "1 Ni at 2.30 Å, 2 Pa at 2.72 Å and 4 Cs (2 at 3.44 and 2 at 3.67 Å)"}, "shortest_distances_of_other_pairs_Å": {"Cs–Cs": 3.82, "Pa–Pa": 3.9}, "lowest_mixture_of_other_formulas": [{"formula": "CsPaS3", "space_group": "Pm-3m", "share_of_atoms": 0.37, "formation_energy_eV_per_atom": -1.846, "structure_is_from": "Alexandria"}, {"formula": "Cs3PaS4", "space_group": "Cmmm", "share_of_atoms": 0.296, "formation_energy_eV_per_atom": -1.66, "structure_is_from": "Alexandria"}, {"formula": "Cs2Ni3S4", "space_group": "P6_3/mmc", "share_of_atoms": 0.167, "formation_energy_eV_per_atom": -0.901, "structure_is_from": "the Materials Project"}, {"formula": "Ni", "share_of_atoms": 0.167}], "energy_above_that_mixture_meV_per_atom": 22}, "structure": {"cell": {"a": 14.068, "b": 3.905, "c": 8.236, "beta": 107.95}, "sites": [["Cs", "4i", 0.1426, 0, 0.5638], ["Ni", "4i", 0.3203, 0, 0.0135], ["Pa", "2a", 0, 0, 0], ["S", "4i", 0.1964, 0, 0.1413], ["S", "4i", 0.4758, 0, 0.2144]], "relaxed_in": "r²SCAN", "before_relaxation": {"source": "a calculated one from the Alexandria database", "space_group": "C2/m", "cell": {"a": 14.151, "b": 3.93, "c": 8.25, "beta": 107.89}, "sites": [["Cs", "4i", 0.1425, 0, 0.5677], ["Ni", "4i", 0.3198, 0, 0.0106], ["Pa", "2a", 0, 0, 0], ["S", "4i", 0.1961, 0, 0.1402], ["S", "4i", 0.4762, 0, 0.2129]]}}, "notes_on_the_results": {"notes": ["Through its 4 S, Ni shares edges with 2 Ni and 2 Pa, and corners with 2 Ni (Ni–S–Ni 116°) and 1 Pa. Through its 6 S, Pa shares edges with 4 Ni and 2 Pa, and corners with 2 Ni. That count leaves out Cs.", "The formation energy is relative to bcc Cs, ferromagnetic fcc Ni, tetragonal Pa and orthorhombic S₈.", "In its magnetic order, a distortion shifts atoms by up to 0.02 Å, which is averaged out in the structure that is given. Before that averaging, Ni has 4 S (1 at 2.28, 2 at 2.30 and 1 at 2.32 Å).", "Spin–orbit coupling changes the gap by at most a third, and on average narrows the direct gaps by under a third of the least one, so the bands are taken not to be inverted by it."]}, "run_times": {"relaxation_and_ground_state": ["The learned potential PET-OMat, first guess at the structure, which DFT may not use (9 atoms): 8 s on 4 vCPUs (AMD EPYC).", "r²SCAN single point, 2 runs (9 atoms): 11 s (225 k-points, light settings) and 22 s (60 k-points, spin-polarised) on 4 vCPUs (AMD EPYC).", "r²SCAN single point, 20 runs (spin-polarised): from 9 s (9 atoms, 240 k-points, light settings) to 99 s (18 atoms, 240 k-points) on 16 vCPUs, summing to 8.5 min.", "r²SCAN relaxation, 2 runs (spin-polarised, 5 steps): 18 s (18 atoms, 48 k-points) and 19 s (9 atoms, 200 k-points) on 16 vCPUs (AMD EPYC).", "r²SCAN single point with band energies, 4 runs (18 atoms, spin-polarised): from 18 s (36 k-points, bands at 14 k-points) to 61 s (240 k-points, bands at 68 k-points) on 16 vCPUs (AMD EPYC), summing to 2.8 min.", "r²SCAN+SOC single point with band energies, 2 runs (18 atoms, 36 k-points): 48 s (bands at 14 k-points) and 68 s (with a search for the band edges over many further k-points) on 16 vCPUs (AMD EPYC).", "Together these used 3.7 vCPU-hours."]}}